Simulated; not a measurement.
{"fragment": "CHOH", "formula": "CH2O", "face": "hexagonal MoSi₂(10-11)", "about": "Part of a network of reactions for the thermal atomic layer deposition of MoSi2 on itself. The slab was cut from the crystal at rev-vdW-DF2's lattice (a = 4.612, c = 6.600 Å), and is 6.8 Å thick, with its lowest 45% of atoms held and Si outermost. In rev-vdW-DF2 it had the lowest surface energy, by only 0.7%, of 24 endings of 6 low-index faces that aren't polar, each in its smallest cell, at chemical potentials midway between those of the film's equilibria with its two neighbouring solids. In rev-vdW-DF2's tests of this slab with Cl, CO and an adatom, a finer k-mesh than the energies' moved an energy of adsorption by up to 0.02 eV (1.5%), a wider cell (where the site was the same) by 0.02 eV (1.3%), and more held layers by 0.03 eV (2.0%), where the percentages are of those energies' mean size. The solid MoSi2 of a cycle's reactions is the usual form, against which this one's static energy is +0.028 eV an atom in rev-vdW-DF2. The film is taken to be this form of the crystal, though it may grow in another, or be amorphous.", "method": "Plane-wave PAW DFT. rev-vdW-DF2 made the structures and vibrations, from starts that learned potentials proposed, and r²SCAN+rVV10, optB88-vdW and RPBE are single points on those structures. optB88-vdW is close kin to rev-vdW-DF2, so their agreement shows little, and RPBE has no dispersion, so it binds large fragments too weakly. A star marks what is adsorbed. Each fragment is alone in its cell on a clean face, where a film that grows is crowded and rough. Energies are electronic, with no zero-point energy unless they say so. The slab is Mo18Si42, with its lowest 27 atoms held, in a cell of 1.07 nm² by 22.5 Å, with a dipole correction. Its k-mesh is 2×2 shifted for structures and 3×3 for energies, which are extrapolated from a Gaussian smearing of 0.2 eV. Each energy had a search for lower electronic states. rev-vdW-DF2's also tested for a magnet, and the other methods have spin only where it found one. Free molecules and solids were relaxed in rev-vdW-DF2 too, in cells and meshes of their own, and each method has one cutoff for them and the slab. Atoms count as bonded within 1.22 times the sum of their covalent radii plus 0.1 Å, and hollows of different stacking aren't told apart. Wavenumbers are with the slab held still, so by the reduced mass the stretch of a bond to one of its atoms is too low, by up to about half where that atom is much the lighter.", "search": "The learned potential PET-MAD relaxed 40 starts, which were made by docking it at random sites. It then tried 16 changes to the lowest. Another learned potential relaxed 96 more starts. DFT relaxed 5 of the proposed structures.", "known_errors": ["Against 9 binding energies of H, O and small molecules on Ru, Rh and Ir, derived from measurements, the mean absolute error was 0.33 eV (29% of the mean size) in rev-vdW-DF2, 0.49 (43%) in r²SCAN+rVV10, 0.33 (29%) in optB88-vdW and 0.29 (25%) in RPBE. In rev-vdW-DF2, all of them were too strong. RPBE's error is mostly that of NH₃ and two alkanes, which it binds too weakly or not at all. In rev-vdW-DF2, 7 differences between them of over 0.2 eV (0.61 on average) were 25% off, and 100% had the right sign. So rev-vdW-DF2 missed our pass mark (0.2 eV and 25%, with differences under 50% off and 85% right in sign). Trends between faces are barely tested. No measured case had a halogen, a precursor or a large ligand, or was on Mo or a compound.", "A random 75 early fragments were searched again, about three times as hard and from another seed. In rev-vdW-DF2 that found a state over 0.1 eV lower (3% of a mean formation energy) in 6 of them, by at most 0.8 eV. The larger ones among them had had about 50 to 65 starts on PET-MAD, where later ones have 112."], "first_starts_that_became_something_else_on_PET-MAD": {"CH* + OH*": 1}, "formation_energy_eV": {"reaction": "CH4(g) + H2O(g) → CHOH* + 2 H2(g)", "rev-vdW-DF2": 1.32, "r²SCAN+rVV10": 1.39, "optB88-vdW": 1.32, "RPBE": 1.85, "range": "0.53 eV, 36% of their mean size (0.07 eV without RPBE)", "signs": "agree"}, "in_rev-vdW-DF2": {"bonded": "C to 2 Si", "bonds_to_the_slab_Å": {"C1–Si(s)": [1.95, 2.0]}, "own_bonds_Å": {"C1–H2": 1.1, "C1–O3": 1.39, "O3–H4": 0.98}, "bader_charge_e": -1.01, "bader_charges_e": {"C1": -0.57, "H2": 0.06, "O3": -1.04, "H4": 0.54}, "work_function_eV": {"clean": 5.07, "with_it": 5.06}, "largest_move_of_a_slab_atom_Å": 0.14, "wavenumbers_cm-1": "97 156 292 425 444 511 882 1038 1165 1346 2998 3447", "poses_and_their_eV_above_it_on_the_structures_mesh": [["C to 2 Si", 0.0], ["C to 2 Si", 0.04], ["C to 1 Mo and 1 Si", 0.18], ["C to 1 Mo and 1 Si; O to 1 Si", 0.3], ["C to 2 Si; O to 1 Si", 0.52]], "structure_Å": "C1 0.00 0.00 1.39; H2 0.60 0.66 2.03; O3 -0.76 -0.83 2.20; H4 -1.19 -1.51 1.64; Si(s) -0.82 0.99 -0.08; Si(s) 1.11 -0.87 -0.02"}, "run_times": ["a search for a fragment's poses with the learned potential PET-MAD (64 atoms): 220 s on 16 vCPUs (Intel Xeon).", "relaxations with a learned potential, and not DFT (64 atoms): 11 s on one shared H100.", "rev-vdW-DF2 relaxation of a slab, 6 runs (60 to 64 atoms): 35 to 96 s each on 16 vCPUs (AMD EPYC, Intel Xeon).", "rev-vdW-DF2 single point on a slab, with a search for lower electronic states, 3 runs (60 to 64 atoms): 17 to 207 s each on 16 vCPUs (AMD EPYC, Intel Xeon).", "r²SCAN+rVV10 single point on a slab, with a search for lower electronic states, 2 runs (60 to 64 atoms): 61 to 107 s each on 16 vCPUs (AMD EPYC).", "optB88-vdW single point on a slab, with a search for lower electronic states, 2 runs (60 to 64 atoms): 25 to 101 s each on 16 vCPUs (AMD EPYC, Intel Xeon).", "RPBE single point on a slab, with a search for lower electronic states, 2 runs (60 to 64 atoms): 15 to 34 s each on 16 vCPUs (AMD EPYC, Intel Xeon).", "rev-vdW-DF2 force constants of an adsorbate by finite differences in the DFT code (64 atoms): 172 s on 16 vCPUs (AMD EPYC)."]}